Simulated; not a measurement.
{"formula": "Tl2BaPuBr8", "space_group": "P2/m", "property": "magnetic ground state among collinear orders", "method": {"name": "r²SCAN+rVV10", "program": "dft", "known_error": "On compounds of Ce, Yb and the actinides in our tests, it told rightly whether a magnet has a net moment or is an antiferromagnet in 29 of 41, and gave moments to 30 of 43 that have no magnetic order."}, "notes": ["The moments are spins alone, and a site's is that within a sphere whose radius is about 0.4 of its atom's shortest bond.", "A label such as Br2 counts that element's sites, in the structure's order.", "The values with spin–orbit coupling rest on a further run, with no atom moved and the spins started along c. All the others leave it out. A small change in an actinide's spin doesn't show that the coupling matters little.", "A partly filled 5f shell has several states in r²SCAN, and a calculation can end in one that is up to 0.1 eV per atom above the lowest, with another gap and another ranking of the magnetic orders.", "The moments on plutonium are the spins alone, without the orbital moment, which opposes the spin and is usually as large or larger. The real moments on plutonium, and their order, may be quite different, or they may vanish. With five 5f electrons plutonium's real moment is about 1 μB at most, and with six it is zero, so a larger spin here doesn't mean a larger real moment.", "r²SCAN puts the filled 5f levels of plutonium too high and the empty ones too low, so the real gap may be much wider than r²SCAN's, as it was by 1.5 to 2 eV in our tests of three dioxides."], "caution": "Some of these results are doubtful; see the notes after them.", "values": {"magnetic_order": "antiferromagnetic", "kind_of_order_is_decided_in_this_method": false, "net_moment_μB_per_formula_unit": 0.0, "site_moments_μB": {"Pu": [4.14, -4.14], "Br2": [0.07, -0.07], "Br3": [0.04, -0.04]}, "with_spin_orbit": {"sizes_of_spin_moments_μB": {"Pu": 3.93}}, "without_it_on_the_same_k_points": {"sizes_of_spin_moments_μB": {"Pu": 4.14}}, "list_of_orders": [{"order": "the ground state's order (spins opposed in none of the Pu–Pu pairs at 5.74 Å, all at 7.67 Å and all at 9.99 Å)", "energy_meV_per_magnetic_atom": -0.6}, {"order": "spins opposed in none of the Pu–Pu pairs at 5.74 Å, all at 7.67 Å and none at 9.99 Å", "energy_meV_per_magnetic_atom": -0.5}, {"order": "spins opposed in none of the Pu–Pu pairs at 5.74 Å, none at 7.67 Å and all at 9.99 Å", "energy_meV_per_magnetic_atom": -0.2}, {"order": "parallel spins", "energy_meV_per_magnetic_atom": 0}, {"order": "spins opposed in all of the Pu–Pu pairs at 5.74 Å, none at 7.67 Å and none at 9.99 Å", "energy_meV_per_magnetic_atom": 1.4}]}, "structure": {"cell": {"a": 7.673, "b": 9.985, "c": 5.735, "beta": 103.12}, "sites": [["Tl", "2i", 0, 0.2458, 0], ["Ba", "1g", 0.5, 0, 0.5], ["Pu", "1h", 0.5, 0.5, 0.5], ["Br", "2m", 0.2534, 0, -0.039], ["Br", "2n", 0.2843, 0.5, 0.0479], ["Br", "4o", 0.2741, 0.283, 0.5495]], "relaxed_in": "r²SCAN+rVV10", "starting_structure": "a calculated one from the Alexandria database"}, "ground_state": {"method": "r²SCAN+rVV10", "program": "dft", "energy_above_hull_meV_per_atom": 81}, "notes_on_the_results": {"notes": ["By their coarse meshes of k-points, the list's energies can be several meV off.", "The crystal's relaxation moved far from the starting structure.", "The magnetic order is undecided, since the lowest states are too close to rank with confidence. One of them has a net moment of 4.0 μB per formula unit, and the values are for another. Spins are parallel out to 5.74 Å, and opposed in all of the Pu–Pu pairs at 7.67 Å and in all at 8.47 Å. The spins form alternating (110) layers, 6.0 Å apart.", "This is the lowest state found from 12 collinear starts. The list's distances and energies, per Pu, are from rougher runs with fewer k-points, on the structure relaxed from parallel spins. With the full k-points, and relaxed only where that promised a gain, this state lies 0.3 meV per Pu below parallel spins. Relaxing this order promised next to no gain, so its structure is the one to which the parallel start relaxed. The list leaves out further states, from +1.5 up."]}}